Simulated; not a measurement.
{"formula": "Zn2SnSiAs4", "space_group": "I-4", "property": "point defect", "of": {"defect": "Sn on Zn's site", "site": ["Zn", "2a", 0, 0, 0]}, "method": {"name": "r²SCAN supercell at one k-point, searched from several starting structures in PBEsol, corrected for its size, and set against HSE06's band edges", "program": "VASP 6.6.1, with our DFT code for the band edges and the permittivity, and pydefect 0.10.1 for the correction", "known_error": "This sort of defect wasn't checked systematically, but donors' levels deeper than 0.1 eV were 0.4 eV from measured ones on average, and anion vacancies' 0.6 eV; formation energies were 0.5 eV off for Schottky and Frenkel pairs, nearly all in halides, and a like calculation of neutral oxygen vacancies was 0.8 eV off."}, "caution": "Some of these results are doubtful; see the notes after them.", "structure": {"cell": {"a": 5.733, "c": 11.356}, "sites": [["Zn", "2a", 0, 0, 0], ["Zn", "2c", 0, 0.5, 0.25], ["Sn", "2b", 0, 0, 0.5], ["Si", "2d", 0, 0.5, 0.75], ["As", "8g", 0.2297, 0.2454, 0.8672]], "relaxed_in": "r²SCAN", "starting_structure": "a calculated one from the Open Quantum Materials Database"}, "values": {"host_band_gap_eV": 1.36, "stable_charges": [2, 1, 0], "transition_levels": [{"charges": "+2/+1", "above_valence_band_eV": 1.13, "below_conduction_band_eV": 0.24}, {"charges": "+1/0", "above_valence_band_eV": 1.24, "below_conduction_band_eV": 0.12}], "formation_energy_with_fermi_level_at_valence_band_top_eV": {"+2": -0.41, "+1": 0.72, "0": 1.96, "-1": 3.54, "-2": 5.08}, "formation_energy_with_fermi_level_in_mid_gap_eV": 0.96, "growth_for_these_energies": {"favours_the_defect": "most", "chemical_potentials_from_elements_at_0_K_eV": {"Sn": 0.0, "Zn": -0.69}, "in_equilibrium_with": ["the phases into which the crystal would decompose, in its place", "solid ZnSiAs₂ from the Materials Project", "solid ZnSnAs₂ from the Materials Project", "solid SiAs (structure by analogy)"]}, "opposite_growth": {"chemical_potentials_from_elements_at_0_K_eV": {"Sn": -0.37, "Zn": -0.22}, "in_equilibrium_with": ["the phases into which the crystal would decompose, in its place", "solid ZnSnAs₂ from the Materials Project", "solid Zn₃As₂ from the Materials Project", "solid ZnAs₂ from the Materials Project"], "adds_to_formation_energy_eV": 0.85}, "unpaired_electrons": {"+2": 0, "+1": 1, "0": 0}, "capture_of_a_carrier": {"charge_before": 1, "captures": "hole", "zero_phonon_line_eV": 1.13, "relaxation_energy_eV": 0.19, "mean_phonon_energy_meV": 24, "huang_rhys_factor": 8.0, "classical_barrier_to_nonradiative_capture_eV": 1.14, "emission_peak_if_radiative_eV": 0.94, "emission_width_at_300_K_eV": 0.24}}, "ground_state": {"method": "r²SCAN", "program": "our DFT code", "energy_above_hull_meV_per_atom": 7, "magnetic_order": "none"}, "notes_on_the_results": {"notes": ["Charges from +2 to −4 were calculated, in a supercell of 48 atoms whose images lie 10.7 Å apart. There, at one mean-value k-point, away from Γ, VASP relaxed 26 defect structures with PBEsol, and then, with r²SCAN, the best at each charge that the defect held. A relaxation stops, often at its first step in the second functional, once it is predicted to gain under 4 meV more in the first or 8 meV in the second, and that gain is counted. One that runs out of steps may have up to 50 meV left. The size correction (after Kumagai and Oba) uses a static permittivity of 14.0 to 14.2 by axis. Of two sites it is on the one that is lowest at a charge of +2, by 0.01 eV in PBEsol. Its other charges were started only there, and on another site its levels may differ.", "Aligned by the mean electrostatic potential, HSE06's valence-band top lies 0.20 eV below r²SCAN's, and its conduction-band bottom 0.19 eV above r²SCAN's, whose gap is 0.97 eV with the supercell's settings. These values leave out spin–orbit coupling, which narrows the ground state's gap by 0.10 eV. Unless it is said below, a deep level stays put while those edges move, so its depth changes by that edge's shift.", "No negative state was found to be stable in the gap (though the crossing (0/−1) lies only 0.22 eV inside the conduction band).", "At a charge of +2, it has 4 As at 2.60 Å, where Zn had 4 As at 2.45 Å. At a charge of +1, with one unpaired electron and 61% of the atoms' spin on one Sn and three As, it has 4 As at 2.67 Å, where Zn had 4 As at 2.45 Å. At a charge of 0, it has 4 As at 2.71 to 2.98 Å, where Zn had 4 As at 2.45 Å, and lies 0.5 Å off the site, and one As atom has moved 1.0 Å away from the defect's site.", "These energies put the crystal 7 meV per atom above its competing phases of other formulas, which is within the functional's error, so it is taken as level with them, which narrows the chemical potentials' range or fixes them.", "At a charge of +1 the defect can capture a hole from the valence-band top, which frees 1.13 eV. The atoms then move, by 2.9 amu^½ Å in mass-weighted distance, and give 0.19 eV to phonons, so the emission peaks at 0.94 eV. Of that relaxation, 0.03 eV is the correction for the cell's size, mostly for the ions' polarisation beyond it. The motion and its forces are only those within the cell. By the forces that set off that motion, the phonons' mean energy is 24 meV, and so the Huang–Rhys factor is 8.0. That makes the band 0.16 eV wide at half its height in the cold, and 0.24 eV at 300 K. The two states' parabolas cross 1.1 eV up, which is the classical barrier to capture without light. Any error in HSE06's gap passes into these energies. Stiff modes rule the phonons' mean energy, so the Huang–Rhys factor is a lower bound. In our tests in GaN, this method's emission peaks were 0.15 to 0.9 eV too low.", "At a charge of −4 at least one starting structure didn't settle, or rearranged the whole cell, and is left out.", "These further numbers aren't settled. At a charge of +1 the search for a trapped electron found one that is bound by 0.20 eV, but only 24% of it lies on its leading atom. The distortion that traps the electron costs 0.23 eV, so that its light would peak at 0.93 eV.", "With the Fermi level at the valence-band top, the formation energy is 7.43 eV at a charge of −3 and 9.33 eV at −4. By these runs those charges are never stable, and in a larger cell the defect may not keep them.", "With the Fermi level less than 0.20 eV above the valence-band top its energy is below zero, so it would form until it had pushed the Fermi level back.", "The charge +1 is stable by only 0.06 eV, which is within this method's error, so it may not be stable at all. Only the nearest neighbours are listed, so longer bonds may be left out.", "The remaining notes are on the crystal's structure and ground state.", "At its size, the gap in r²SCAN is typically 20 to 40% too narrow, by our tests, and can be under half the real one."]}, "run_times": {"this_property": ["Our DFT code, r²SCAN single point (8 atoms, 4×4×4 k-mesh): 9 s on 4 vCPUs (AMD EPYC).", "Our DFT code, HSE06 single point with band energies (8 atoms, 75 k-points, bands at 3 k-points): 60 s on 16 vCPUs (AMD EPYC).", "Our DFT code, r²SCAN single point with band energies (8 atoms, 5×5×5 k-mesh, bands at 4 k-points): 12 s on 4 vCPUs (AMD EPYC).", "Our DFT code, r²SCAN DFPT Γ-point phonons, permittivity and Born charges with their ground state (8 atoms, 128 k-points, further k-points of its own for the field's response): 63 s on 16 vCPUs (AMD EPYC).", "pydefect, finite-size charge corrections, 33 runs: 2 to 5 s each on 4 vCPUs, summing to 75 s.", "Its runs, timed or not, include those on the perfect crystal, and any on an element, but not those behind its hull of competing phases."]}}